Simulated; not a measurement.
{"formula": "NaAlO2", "space_group": "P4_12_12", "property": "electronic permittivity and Born charges", "method": {"name": "HSE06 perturbation theory, with the ions held, on the structure from r²SCAN", "program": "dft", "known_error": "In our tests of HSE06 on 19 crystals without moments, the electronic permittivity was typically 2% from the measured one, and at worst 35% too low."}, "notes": ["The indices and the reflectance, at normal incidence, hold well below the gap and above the vibrations, and the polarisability is by Clausius and Mossotti's relation. A single permittivity is a mean over directions, and the single index and the reflectance follow from the mean electronic permittivity. The principal indices are listed lowest first, and the birefringence is their spread.", "Tensors have x along a and y in the plane of a and b, and a Born tensor is that of the atom at its site's listed position, with a row for each direction of the field.", "The structure's stability wasn't tested in HSE06.", "The remaining notes are on the crystal's structure and ground state.", "The gap in r²SCAN is typically 20 to 30% too narrow, by our tests."], "structure": {"cell": {"a": 5.308, "c": 7.055}, "sites": [["Na", "4a", 0.2069, 0.2069, 0], ["Al", "4a", 0.8092, 0.8092, 0], ["O", "8b", 0.1336, 0.7702, 0.9523]], "relaxed_in": "r²SCAN", "starting_structure": "a calculated one from the Materials Cloud three-dimensional crystals database, as copied in the data set Massive Atomic Diversity"}, "values": {"electronic_permittivity": 2.41, "refractive_index": 1.55, "principal_refractive_indices": [1.546, 1.558, 1.558], "birefringence": 0.012, "reflectance_below_the_gap": 0.047, "electronic_polarisability_Å3_per_formula_unit": 3.8, "electronic_permittivity_tensor": [[2.43, 0, 0], [0, 2.43, 0], [0, 0, 2.39]], "born_charges_e": [{"site": "Na", "mean": 1.05, "tensor": [[1.06, 0.01, 0], [0.01, 1.06, 0], [0, 0, 1.04]]}, {"site": "Al", "mean": 2.46, "tensor": [[2.48, 0.01, 0.06], [0.01, 2.48, -0.06], [-0.12, 0.12, 2.42]]}, {"site": "O", "mean": -1.76, "tensor": [[-2.11, 0.14, 0.38], [0.14, -1.42, -0.09], [0.38, -0.14, -1.73]]}]}, "measured": ["Measured on NaAlO2 (Pna21): refractive index 1.566 (at 589 nm)."], "ground_state": {"method": "r²SCAN", "program": "dft", "energy_above_hull_meV_per_atom": 0, "magnetic_order": "none"}, "run_times": {"this_property": ["HSE06 single point (16 atoms, 18 k-points): 9 s on 16 vCPUs (Intel Xeon).", "HSE06 DFPT permittivity and Born charges with their ground state (16 atoms, 18 k-points, further k-points of its own for the field's response): 19 s on 16 vCPUs (AMD EPYC).", "Together these used 7.5 vCPU-minutes."]}}